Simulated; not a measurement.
{"formula": "MgVO3", "space_group": "Cmcm", "property": "surface energy and band edges", "of": {"face": "(1 1 1)", "termination": "O, with O at 0.09 Å and MgV at 0.30 Å beneath it as cut"}, "method": {"name": "r²SCAN on a slab", "program": "dft", "known_error": "Magnets with a gap are untested, and on ten faces of other crystals ionisation energies were on average 0.8 eV too low in r²SCAN and 0.4 eV off in HSE06, and up to 1.7 and 1.1 too low."}, "notes": ["The slab was started in the crystal's magnetic order, and no other was tried at the face.", "The band edges are the crystal's own, and leave out the face's states in the gap.", "The moments are sizes, for each element's outermost atoms, however deep those lie. Each is within a sphere whose radius is about 0.4 of its atom's shortest bond, so a change in that bond at the face changes the value by that alone.", "The cut breaks 5.0 Mg–O (2.04 Å) and 5.0 V–O (1.94 Å) bonds per nm², for the two new faces together.", "The slab's atoms weren't shaken in DFT, so any distortion that orders the orbitals at the face may have been missed. In our tests with a U on six faces whose ions have a choice of orbitals, shaking lowered two surface energies, by 12 and 23%.", "The slab is bare and stoichiometric. A learned potential (PET-OMat) chose its cut and starting positions, from which r²SCAN relaxed it, with its middle held. A reconstruction may have been missed.", "The remaining notes are on the crystal's structure and ground state.", "r²SCAN can choose the wrong magnetic order, or give one to a crystal that really has none."], "caution": "Some of these results are doubtful; see the notes after them.", "values": {"surface_energy_J_per_m2": 0.83, "ionisation_energy_eV": 4.55, "electron_affinity_eV": 2.63, "gap_at_face_eV": 1.48, "empty_surface_states_below_conduction_bottom_eV": 0.44, "tensile_surface_stress_averaged_over_directions_N_per_m": 1.2, "outer_atoms_move_out_from_slab_middle_A": {"O": -0.03}, "moment_within_spheres_of_topmost_atoms_μB": {"V": 0.65}, "their_moment_within_spheres_in_the_crystal_μB": {"V": 0.71}}, "structure": {"cell": {"a": 5.251, "b": 10.102, "c": 5.226}, "sites": [["Mg", "4c", 0, 0.0745, 0.25], ["V", "4c", 0, 0.4296, 0.25], ["O", "4c", 0, 0.2665, 0.25], ["O", "8e", 0.2625, 0, 0]], "relaxed_in": "r²SCAN", "starting_structure": "a measured one from the Crystallography Open Database", "slab": {"atoms": 100, "thickness_A": 17.4, "surface_cell": {"a": 7.73, "b": 10.72, "gamma": 74.3}}}, "ground_state": {"method": "r²SCAN", "program": "dft", "energy_above_hull_meV_per_atom": 0, "magnetic_order": "antiferromagnetic"}, "notes_on_the_results": {"notes": ["A calculation of the band edges in HSE06 failed.", "In r²SCAN+U (U = 1 eV on V) the crystal has a gap of 2.53 eV. Here it's relaxed and cut without the U, since our slabs can't be started from the orbitals that it fills with one. The slab's d or f electrons may still have settled in other orbitals than the crystal's, which isn't checked directly.", "The remaining notes are on the crystal's structure and ground state.", "The crystal's relaxation began in space group Cmc2_1 with 10 atoms in the primitive cell, and ended within 0.03 Å of the higher symmetry of space group Cmcm.", "Without a U, the gap in r²SCAN of a compound with moments on an open d shell can be several times too narrow."]}, "run_times": {"this_property": ["The learned potential PET-OMat, first guess at the structure, which DFT may not use (20 atoms): 13 s on 4 vCPUs (AMD EPYC).", "The learned potential PET-OMat, screening and relaxations of candidate slabs, 5 runs: from 8 s (at most 96 atoms) to 7.2 min (at most 200 atoms, 5 faces) on 16 vCPUs (Intel Xeon), summing to 13 min.", "r²SCAN relaxation in a fixed cell, 5 runs (spin-polarised, cell with vacuum): from 3.9 min (80 atoms, 8 k-points, 2 steps) to 31 min (120 atoms, 4 k-points, 4 steps) on 16 vCPUs, summing to 68 min.", "r²SCAN relaxation in a fixed cell (180 atoms, 4 k-points, spin-polarised, cell with vacuum, 4 steps): 39 min on 32 vCPUs (AMD EPYC).", "r²SCAN single point, 9 runs (spin-polarised): from 31 s (20 atoms, 52 k-points) to 8.4 min (120 atoms, 4 k-points, cell with vacuum) on 16 vCPUs, summing to 28 min.", "r²SCAN single point, 2 runs (20 atoms, spin-polarised): 77 s (40 k-points) and 1.9 min (42 k-points) on 4 vCPUs (AMD EPYC).", "r²SCAN single point (180 atoms, 4 k-points, spin-polarised, cell with vacuum): 10 min on 32 vCPUs (AMD EPYC).", "r²SCAN single point with band energies, 2 runs (spin-polarised, cell with vacuum): 7.8 min (80 atoms, 8 k-points, bands at 18 k-points) and 31 min (100 atoms, 6 k-points, bands at 17 k-points) on 16 vCPUs.", "r²SCAN single point with band energies (20 atoms, 24 k-points, bands at 1 k-point, spin-polarised): 42 s on 4 vCPUs (Intel Xeon).", "r²SCAN single point with band energies (180 atoms, 4 k-points, bands at 14 k-points, spin-polarised, cell with vacuum): 44 min on 32 vCPUs (AMD EPYC).", "HSE06 single point with band energies (20 atoms, 24 k-points, bands at 2 k-points, spin-polarised): 6.0 min on 16 vCPUs (Intel Xeon).", "HSE06 single point, unfinished (60 atoms, 4 k-points, spin-polarised, cell with vacuum): 5.0 h on 16 vCPUs (AMD EPYC).", "HSE06 single point, 2 runs (spin-polarised, cell with vacuum): 20 min (120 atoms, 1 k-point) and 53 min (60 atoms, 6 k-points) on 16 vCPUs (AMD EPYC).", "Together these used 190 vCPU-hours.", "These runs were for 3 cuts of its faces together."]}}